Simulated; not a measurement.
{"formula": "ThTl", "space_group": "Pbcm", "property": "electric field gradients and quadrupole couplings", "method": {"name": "r²SCAN", "program": "dft", "known_error": "In our tests on 74 crystals, 83 quadrupole couplings of various elements lay typically 10% from the measured ones, and within 25% four times in five, though small ones can be far off."}, "notes": ["The gradients are for atoms at rest. Vzz is the tensor's principal value of largest size. A coupling is the size of eQVzz/h, for the isotope's tabulated quadrupole moment Q (Stone, IAEA, INDC(NDS)-0833, 2021). A site's number counts its element's sites in the structure's order.", "Spin–orbit coupling is left out, which can move the gradients at and beside Th and Tl. In our tests it moved some heavy elements' by next to nothing, and Bi's in Bi₂Se₃ by over half."], "caution": "Some of these results are doubtful; see the notes after them.", "structure": {"cell": {"a": 10.896, "b": 10.002, "c": 6.582}, "sites": [["Th", "4c", 0.1093, 0.25, 0], ["Th", "4d", 0.1879, 0.6288, 0.25], ["Th", "4d", 0.3868, 0.0345, 0.25], ["Tl", "4c", 0.5759, 0.25, 0], ["Tl", "4d", 0.0958, 0.9468, 0.25], ["Tl", "4d", 0.3522, 0.3701, 0.25]], "relaxed_in": "r²SCAN", "starting_structure": "a measured one from the Crystallography Open Database"}, "values": {"sites": {"Th1": {"Vzz_1e21_V_per_m2": 44.8, "asymmetry": 0.3, "Vzz_axis": "along c (towards a neighbouring Th)", "isotope": "229Th", "quadrupole_coupling_size_MHz": 3369, "highest_NQR_line_MHz": 993}, "Th2": {"Vzz_1e21_V_per_m2": 9.39, "asymmetry": 0.47, "Vzz_axis": "at 85° to its shortest bond (to Tl)", "isotope": "229Th", "quadrupole_coupling_size_MHz": 706, "highest_NQR_line_MHz": 204}, "Th3": {"Vzz_1e21_V_per_m2": 9.01, "asymmetry": 0.41, "Vzz_axis": "at 73° to its shortest bond (to Tl)", "isotope": "229Th", "quadrupole_coupling_size_MHz": 678, "highest_NQR_line_MHz": 197}, "Tl1": {"Vzz_1e21_V_per_m2": -27.1, "asymmetry": 0.65}, "Tl2": {"Vzz_1e21_V_per_m2": -12.4, "asymmetry": 0.27}, "Tl3": {"Vzz_1e21_V_per_m2": -19.2, "asymmetry": 0.67}}}, "ground_state": {"method": "r²SCAN", "program": "dft", "energy_above_hull_meV_per_atom": 0, "magnetic_order": "none"}, "notes_on_the_results": {"notes": ["At Tl1, Tl2 and Tl3, a coarser mesh of k-points may change the gradient by up to a quarter, or by 0.04 × 10²¹ V/m² where it is small.", "We haven't compared a gradient at Th1, Th2, Th3, Tl1, Tl2 and Tl3 with measurement, so the known error doesn't cover it.", "The remaining notes are on the crystal's structure and ground state.", "Learned potentials relaxed some other structures of this formula and put them higher, and DFT didn't calculate them, so one may still be lower."]}, "run_times": {"this_property": ["r²SCAN single point with electric field gradients, 2 runs (24 atoms): 39 s (144 k-points) and 44 s (280 k-points) on 16 vCPUs (Intel Xeon)."]}}